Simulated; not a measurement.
{"formula": "Ge3TeSe2", "space_group": "P3m1", "property": "self-trapping of a carrier as a small polaron", "of": {"carrier": "hole"}, "method": {"name": "r²SCAN+rVV10 supercell at one k-point, searched from several distortions in PBEsol, with the carrier's self-interaction avoided by taking its energy from an orbital of the distorted, neutral cell and its forces from a run with a twentieth of it", "program": "VASP 6.6.1, with our DFT code for the permittivities", "known_error": "In 34 cases in oxides and halides, of which only three were free holes, it agreed with measurement on whether a carrier traps itself."}, "notes": ["Only a few of the crystal's bonds and sites were distorted, so a trap elsewhere isn't ruled out.", "The values leave out spin–orbit coupling.", "The remaining notes are on the crystal's structure and ground state.", "Without spin–orbit coupling, a narrow gap in r²SCAN+rVV10 of a compound of Sb, Te, Hg or Tl can be too wide as well as too narrow.", "With spin–orbit coupling a gap in r²SCAN+rVV10 is usually too narrow, so it needn't be nearer the real one than the gap without."], "values": {"trapping_energy_eV": 0.0}, "structure": {"cell": {"a": 4.007, "c": 10.456}, "sites": [["Ge", "1a", 0, 0, 0], ["Ge", "1b", "1/3", "2/3", 0.323], ["Ge", "1c", "2/3", "1/3", 0.6801], ["Te", "1a", 0, 0, 0.4702], ["Se", "1b", "1/3", "2/3", 0.8038], ["Se", "1c", "2/3", "1/3", 0.1246]], "relaxed_in": "r²SCAN+rVV10", "starting_structure": "a calculated one from the Open Quantum Materials Database"}, "ground_state": {"method": "r²SCAN+rVV10", "program": "our DFT code", "energy_above_hull_meV_per_atom": 55, "magnetic_order": "none"}, "notes_on_the_results": {"notes": ["The supercell has 54 atoms, and its images lie 12.0 Å apart. In that cell, at one mean-value k-point, away from Γ, VASP relaxed seven starting distortions with PBEsol, in which none bound the hole, and then the likeliest of them with r²SCAN+rVV10. In r²SCAN+rVV10, at that k-point, the undistorted cell's highest filled orbital is 41% on Ge, 31% on Te and 28% on Se, counting only what lies within spheres about the atoms.", "No self-trapped hole was found. From the likeliest starting structure it spread too far to count as localised in both functionals, even when the forces that it exerts on the atoms were artificially increased. So the trapping energy is given as 0. A large polaron, wider than the cell, isn't ruled out.", "A starting distortion around a single atom was calculated for Ge, Se and Te. A lower state may have been missed, since the starting structures covered two of the three sites of Ge and one of the two sites of Se."]}, "run_times": {"this_property": ["Our DFT code, r²SCAN single point, 2 runs (6 atoms): 5 s (72 k-points) and 8 s (243 k-points) on 4 vCPUs.", "Our DFT code, r²SCAN single point with band energies (6 atoms, 192 k-points, bands at 124 k-points): 11 s on 16 vCPUs (Intel Xeon).", "Our DFT code, r²SCAN single point with band energies, 2 runs (6 atoms, 192 k-points): 6 s (bands at 15 k-points) and 14 s (bands at 39 k-points) on 4 vCPUs.", "Our DFT code, r²SCAN DFPT Γ-point phonons, permittivity and Born charges with their ground state (6 atoms, 243 k-points, 1,125-point k-mesh for the density and further k-points of its own for the field's response): 12 min on 4 vCPUs (Intel Xeon Platinum 8488C)."]}}